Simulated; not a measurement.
{"molecule": "B(OH)3", "what": "How trihydroxyborane ionises, takes up an electron and breaks into ions, in the gas", "formula": "H3BO3", "ligands": {"OH": "hydroxo"}, "about": "Each species is calculated as one molecule in vacuum, in its lowest form found. Molecules are chosen to fill series, and some have never been made.", "series": ["The ions of M(OH)3, in the gas", "The ions of B(OH)2X, in the gas", "The ions of BX3, in the gas", "The ions of BH₃₋ₙ(OH)ₙ, in the gas", "The ions of BMe₃₋ₙ(OH)ₙ, in the gas", "The ions of BF₃₋ₙ(OH)ₙ, in the gas", "The ions of BCl₃₋ₙ(OH)ₙ, in the gas", "The ions of B(OH)ₙ, in the gas", "Ions by the loss of OH from M(OH)3, in the gas", "Ions by the loss of OH from B(OH)2X, in the gas", "Ions by the loss of X from B(OH)2X, in the gas", "Ions by the loss of X from BX3, in the gas", "Ions by the loss of OH from BH₃₋ₙ(OH)ₙ, in the gas", "Ions by the loss of OH from BMe₃₋ₙ(OH)ₙ, in the gas", "Ions by the loss of OH from BF₃₋ₙ(OH)ₙ, in the gas", "Ions by the loss of OH from BCl₃₋ₙ(OH)ₙ, in the gas", "Ions by the loss of OH from B(OH)ₙ, in the gas"], "method": {"program": "PySCF 2.15.1, with density fitting. Our own code converges most of its orbitals, by direct minimisation, moves the atoms, and does some of its sums in a faster order.", "structures": "Relaxed in ωB97X-D3(BJ) and def2-TZVP (def2-SVP on C and H past 12 atoms), with core potentials beyond Kr, and with diffuse s and p functions for an anion. Differences of its forces gave the harmonic vibrations. Hirshfeld's charges and spins rest on spherical, spin-restricted Hartree–Fock atoms in their ground configurations, with fractional fillings.", "search": "A neutral's shapes, conformers and spins were searched with the learned potential OrbMol-v2, and then with DFT. Each ion was relaxed in its likely spins, first in def2-SVP, from the neutral's structure, from forms that the potential proposed and, with up to 8 atoms, from stretched and bent ones. It's the lowest form that any start reached, even if its bonds changed. Other isomers weren't searched for, and may lie lower.", "energies": "Differences of single points on those structures, with all electrons and scalar relativity (X2C), in x2c-TZVPPall with diffuse s, p and d functions (on H, x2c-TZVPall with a diffuse s). Each electronic state is the lowest found in ωB97X-D3(BJ), and the other methods start from it. Open shells are unrestricted, and so is a singlet where that was found to lower it. The main method is ωB97M-V, whose VV10 term is added after convergence, and B2GP-PLYP is a double hybrid. Each species has the spin that is lowest in ωB97M-V, unless all three other functionals put another lower. PBE0, and r²SCAN more so, tend to spread a hole or an extra electron too widely, which makes such ions too stable. An anion counts only if it holds its electron, in ωB97M-V and at its own structure, since the energy of one that doesn't depends on the basis.", "CCSD(T)": "On BHandHLYP's determinant of the same state, in x2c-QZVPPall with diffuse s to f functions (on H, x2c-TZVPPall with diffuse s and p). The empty orbitals are cut to the natural ones with fillings over about 10⁻⁴, and MP2 adds the rest. The valence is correlated, with the outer core of groups 1 to 12 and the filled d shell of groups 13 and 14. It isn't extrapolated to a complete basis.", "shared_terms": "Every method's value includes the same spin–orbit shift, from two-component X2C with Boettger's screening, in a split-valence basis, with 30% exact and 70% non-collinear Slater exchange, whose spin part is scaled where a transition metal's spin would otherwise change. In tests that scaling itself lowered a state by up to 0.14 eV (2% of an ionisation energy), and which states had it isn't recorded. The shift can also miss much of a degenerate level's lowering, which matters most in small radicals of heavy metals. Adiabatic values and thresholds are for 0 K, with the same unscaled zero-point energies. Vertical ones have none. An affinity is positive where the anion lies below the neutral.", "neutrals_whose_search_was_refined_in_PBE0-D3(BJ)_in_dft": ["B(OH)3", "B(OH)2", "OH"]}, "checks_against_measurements": ["On 58 measured vertical ionisation energies of main-group molecules (all closed-shell, and mostly halides, hydrides and organics), ωB97M-V is off by a mean of 0.14 eV (1.3%), which passes the limit of 3% that was set beforehand, as do its trends. It had no case like this one, so this counts as unchecked.", "On 34 measured adiabatic ionisation energies of main-group molecules (mostly small hydrides, halides and alkyls, and none of Ga, In, Sn or Zn), ωB97M-V is off by a mean of 0.16 eV (1.6%), which passes the limit of 3% that was set beforehand, as do its trends. It had no case like this one, so this counts as unchecked.", "On 16 measured thresholds of dissociative ionisation (of halomethanes, three hydrides and three carbonyls), ωB97M-V is off by a mean of 0.25 eV (2.1%), which passes the limit of 3% that was set beforehand, as do its trends. It had no case like this one, so this counts as unchecked.", "Vertical affinities and the other thresholds have no check of their own."], "check_of_the_search": "120 of these molecules, of up to 25 atoms, were drawn at random and calculated again from other starts, with twice the search. Of 63 main-group ones, 59 kept their ionisation energies and adiabatic affinity within 0.05 eV (about 0.5% of an ionisation energy), and in 1 a value changed by over 0.2 eV or only one search found the ion. Of 57 with a transition metal, 54 kept their ionisation energies and adiabatic affinity within 0.05 eV (about 0.5% of an ionisation energy), and in none a value changed by over 0.2 eV or only one search found the ion.", "check_in_a_second_code": "Psi4 1.11 repeated ωB97M-V's single points for 56 small molecules drawn at random, from its own first guess and with no search for the electronic state. Of 99 adiabatic ionisation energies and affinities, 88 agree within 0.02 eV (about 0.2% of an ionisation energy, or 1% of an affinity), and 9 differ by over 0.1 eV. In 8 of those Psi4's total energies are the higher, as they would be if it stopped in a higher state. The median difference is 0.3 meV. ", "ionisation": {"vertical_ionisation_energy": {"eV": {"ωB97M-V": 12.21, "PBE0-D3(BJ)": 11.95, "r²SCAN-D4": 11.67, "B2GP-PLYP-D3(BJ)": 12.41, "CCSD(T)": 12.48}, "agreement": "They agree on its sign, and span 0.81 eV (7% of ωB97M-V's).", "of_which_eV": {"spin–orbit": 0.0}}, "adiabatic_ionisation_energy": {"eV": {"ωB97M-V": 11.57, "PBE0-D3(BJ)": 11.37, "r²SCAN-D4": 11.17, "B2GP-PLYP-D3(BJ)": 11.66, "CCSD(T)": 11.84}, "agreement": "They agree on its sign, and span 0.67 eV (6% of ωB97M-V's).", "of_which_eV": {"zero-point": -0.11, "spin–orbit": 0.0}}, "the_ion's_relaxation_from_the_neutral's_structure_in_ωB97M-V_eV": -0.53, "the_orbital_that_is_emptied_in_ωB97M-V": {"percent_on": {"O 2p": 99}, "rms_radius_Å": 1.5, "without_that_electron_it_is_a": "doublet"}}, "attachment": {"notes": ["At the neutral's structure, B(OH)3⁻ isn't bound in these calculations, so no vertical affinity is given.", "No form of B(OH)3⁻ was found that holds its electron and lies less than 1 eV above B(OH)3, in ωB97X-D3(BJ) and without zero-point energy."]}, "breaking": {"a_threshold_is": "The least energy that an electron has to bring, for two parts at rest in their lowest forms. An ion can appear later than that, since no barrier or rate of breaking is calculated, and attachment happens only at the molecule's resonances, which aren't calculated either. A negative threshold means that the step gives out energy. To break a bond into neutrals or an ion pair, an electron usually has to excite the molecule first, which can take several eV more than the energy given. Only the breaks that are listed were calculated, and another, such as one within a ligand or the loss of H2 or HX, may need less.", "breaks": [{"parts": [{"species": "B(OH)2", "name": "dihydroxoboron", "spins": {"B(OH)2": "doublet", "B(OH)2⁺": "singlet", "B(OH)2⁻": "singlet"}, "in_ωB97M-V_eV": {"adiabatic ionisation energy": 6.64, "adiabatic electron affinity": 0.56}}, {"species": "OH", "name": "hydroxyl radical", "spins": {"OH": "doublet", "OH⁺": "triplet", "OH⁻": "singlet"}, "in_ωB97M-V_eV": {"adiabatic ionisation energy": 12.98, "adiabatic electron affinity": 1.7}}], "thresholds": [{"bond dissociation energy at 0 K": "B(OH)3 → B(OH)2 + OH", "eV": {"ωB97M-V": 6.32, "PBE0-D3(BJ)": 6.11, "r²SCAN-D4": 6.03, "B2GP-PLYP-D3(BJ)": 6.23, "CCSD(T)": 6.3}, "agreement": "They agree on its sign, and span 0.29 eV (5% of ωB97M-V's).", "of_which_eV": {"zero-point": -0.25, "spin–orbit": 0.0}}, {"dissociative ionisation": "e⁻ + B(OH)3 → B(OH)2⁺ + OH + 2 e⁻", "eV": {"ωB97M-V": 12.96, "PBE0-D3(BJ)": 12.96, "r²SCAN-D4": 12.94, "B2GP-PLYP-D3(BJ)": 12.98, "CCSD(T)": 13.11}, "agreement": "They agree on its sign, and span 0.17 eV (1% of ωB97M-V's).", "of_which_eV": {"zero-point": -0.29, "spin–orbit": 0.0}, "dissociation_energy_of_B(OH)3⁺_into_these_in_ωB97M-V_eV": 1.39}, {"dissociative ionisation": "e⁻ + B(OH)3 → B(OH)2 + OH⁺ + 2 e⁻", "eV": {"ωB97M-V": 19.3, "PBE0-D3(BJ)": 19.06, "r²SCAN-D4": 19.02, "B2GP-PLYP-D3(BJ)": 19.16, "CCSD(T)": 19.22}, "agreement": "They agree on its sign, and span 0.28 eV (1% of ωB97M-V's).", "of_which_eV": {"zero-point": -0.29, "spin–orbit": 0.0}, "dissociation_energy_of_B(OH)3⁺_into_these_in_ωB97M-V_eV": 7.73}, {"dissociative attachment": "e⁻ + B(OH)3 → B(OH)2⁻ + OH", "eV": {"ωB97M-V": 5.76, "PBE0-D3(BJ)": 5.78, "r²SCAN-D4": 5.75, "B2GP-PLYP-D3(BJ)": 5.83, "CCSD(T)": 5.74}, "agreement": "They agree on its sign, and span 0.09 eV (2% of ωB97M-V's).", "of_which_eV": {"zero-point": -0.27, "spin–orbit": 0.0}}, {"dissociative attachment": "e⁻ + B(OH)3 → B(OH)2 + OH⁻", "eV": {"ωB97M-V": 4.62, "PBE0-D3(BJ)": 4.53, "r²SCAN-D4": 4.41, "B2GP-PLYP-D3(BJ)": 4.49, "CCSD(T)": 4.52}, "agreement": "They agree on its sign, and span 0.21 eV (5% of ωB97M-V's).", "of_which_eV": {"zero-point": -0.25, "spin–orbit": 0.0}}, {"ion pair": "e⁻ + B(OH)3 → B(OH)2⁺ + OH⁻ + e⁻", "eV": {"ωB97M-V": 11.26, "PBE0-D3(BJ)": 11.39, "r²SCAN-D4": 11.33, "B2GP-PLYP-D3(BJ)": 11.24, "CCSD(T)": 11.33}, "agreement": "They agree on its sign, and span 0.15 eV (1% of ωB97M-V's).", "of_which_eV": {"zero-point": -0.29, "spin–orbit": 0.0}}]}], "notes": ["In ωB97M-V the lowest dissociative ionisation here is e⁻ + B(OH)3 → B(OH)2⁺ + OH + 2 e⁻, at 12.96 eV. It's the lowest in the other methods too.", "In ωB97M-V the lowest dissociative attachment here is e⁻ + B(OH)3 → B(OH)2 + OH⁻, at 4.62 eV. It's the lowest in the other methods too."]}, "structures": [{"species": "B(OH)3", "spin": "singlet", "in_ωB97X-D3(BJ)": {"parts": [{"part": "B", "count": 1, "Hirshfeld_charge_e": 0.31}, {"part": "OH", "count": 3, "distances_Å": {"B–O": 1.372}, "Hirshfeld_charge_e": -0.1}], "angles_degrees": {"O–B–O": [120]}, "zero_point_energy_eV": 1.342, "harmonic_wavenumbers_cm⁻¹": "428 429 444 530 535 681 880 1021 1022 1024 1469 1469 3902 3902 3903", "atoms_Å": "B 0.000 0.000 0.000; O 0.030 -0.946 0.994; H -0.233 -0.587 1.845; O 0.346 -0.342 -1.283; H 0.589 -1.268 -1.360; O -0.374 1.288 0.289; H -0.355 1.855 -0.486"}}, {"species": "B(OH)3⁺", "spin": "doublet", "⟨S²⟩_in_ωB97M-V": 0.76, "starts_relaxed": {"by the learned potential": 28, "by DFT": 7}, "in_ωB97X-D3(BJ)": {"parts": [{"part": "B", "count": 1, "Hirshfeld_charge_e": 0.46, "Hirshfeld_spin": 0.01}, {"part": "OH", "count": 1, "distances_Å": {"B–O": 1.414}, "Hirshfeld_charge_e": 0.26, "Hirshfeld_spin": 0.53}, {"part": "OH", "count": 1, "distances_Å": {"B–O": 1.396}, "Hirshfeld_charge_e": 0.22, "Hirshfeld_spin": 0.45}, {"part": "OH", "count": 1, "distances_Å": {"B–O": 1.301}, "Hirshfeld_charge_e": 0.07, "Hirshfeld_spin": 0.0}], "angles_degrees": {"O–B–O": [99, 127, 134]}, "zero_point_energy_eV": 1.234, "harmonic_wavenumbers_cm⁻¹": "212 391 408 505 523 561 807 856 885 904 981 1659 3664 3714 3830", "atoms_Å": "B 0.000 0.000 0.000; O 0.051 -1.046 0.950; H 0.725 -1.004 1.660; O 0.904 -0.519 -0.928; H 0.723 -1.365 -1.382; O -0.663 1.115 0.099; H -0.669 1.769 -0.613"}}], "run_times": ["ωB97X-D3(BJ) relaxations of a neutral species, with its vibrations, and its single points in four functionals and with spin–orbit coupling, and its ions at that structure, its Hartree–Fock orbitals and its dipole in small fields, in PySCF, 3 runs (2 to 7 atoms): 21 to 126 s each on 4 vCPUs (AMD EPYC).", "CCSD(T) in a quadruple-zeta basis, in PySCF, 2 runs (7 atoms): 129 to 150 s each on 8 vCPUs (AMD EPYC, Intel Xeon).", "search over the ions' shapes, conformers and spins, with the learned potential OrbMol-v2, 2 runs (5 to 7 atoms): 27 to 39 s each on 4 vCPUs (AMD EPYC, Intel Xeon).", "ωB97X-D3(BJ) relaxations of a cation, with its vibrations, and its single points in four functionals and with spin–orbit coupling, in PySCF, 3 runs (2 to 7 atoms): 16 to 335 s each on 4 vCPUs (AMD EPYC).", "ωB97X-D3(BJ) relaxations of an anion, in PySCF (7 atoms): 294 s on 4 vCPUs (Intel Xeon).", "CCSD(T) in a quadruple-zeta basis, in PySCF, 6 runs (2 to 5 atoms): 8 to 67 s each on 4 vCPUs (AMD EPYC).", "ωB97X-D3(BJ) relaxations of an anion, with its vibrations, and its single points in four functionals and with spin–orbit coupling, in PySCF, 2 runs (2 to 5 atoms): 16 to 101 s each on 4 vCPUs (AMD EPYC)."]}